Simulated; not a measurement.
{"formula": "ScCo2", "space_group": "Fd-3m", "property": "shifts of the vibrations at Γ with pressure", "method": {"name": "harmonic modes at Γ, from force constants by displacements in r²SCAN, in cells with 2% less and more volume, with the shape and atoms relaxed, in the same magnetic order", "program": "The DFT code, with our own scripts for the modes and their slopes", "known_error": "In our only test on a metal, Sb, the slope was nearly twice the measured one, while in 14 insulators without moments, half of 62 measured slopes, all under 10 cm⁻¹ per GPa, were met within 0.4."}, "notes": ["A Grüneisen parameter is −d ln ν/d ln V, and a slope is that times the frequency over the bulk modulus, both at zero pressure and 0 K.", "In our tests, two codes' Grüneisen parameters differed by up to 0.15 for lines above 170 cm⁻¹, and mostly by up to 0.4 for those from 90 to 150, and none under 90 was compared. For a line near 90 cm⁻¹ that pressure softens fast, they were −5.9 and −4.4.", "In our tests on 20 non-magnetic metals in r²SCAN, 1.5 times the k-points along each axis changed the highest line's Grüneisen parameter by 3% or less in 18, and by 10 and 14% in the other two.", "The k-points can move a metal's low modes far: in our tests a denser mesh raised one by half in one metal, and made a large imaginary one real in another.", "The remaining notes are on the crystal's structure and ground state.", "r²SCAN can give a metal moments that are too large, or that the real one lacks, and can choose the wrong order."], "caution": "Some of these results are doubtful; see the notes after them.", "structure": {"origin_choice": 2, "cell": {"a": 6.897}, "sites": [["Sc", "8a", 0.125, 0.125, 0.125], ["Co", "16d", 0.5, 0.5, 0.5]], "relaxed_in": "r²SCAN", "starting_structure": "a measured one from the Crystallography Open Database"}, "values": {"highest_mode_slope_cm-1_per_GPa": 5.0, "highest_mode_gruneisen_parameter": 2.2, "least_gruneisen_parameter_of_modes_from_50_cm-1": 0.39, "modes": [{"frequency_cm-1": 167, "symmetry": "T1u", "allowed_in": "infrared", "gruneisen_parameter": 2.0, "slope_cm-1_per_GPa": 2.4, "kinetic_energy_and_motion": "Co 54%, Sc 46%"}, {"frequency_cm-1": 185, "symmetry": "T2u", "allowed_in": "neither Raman nor infrared", "gruneisen_parameter": 0.39, "slope_cm-1_per_GPa": 0.5, "kinetic_energy_and_motion": "Co 100%"}, {"frequency_cm-1": 209, "symmetry": "Eu", "allowed_in": "neither Raman nor infrared", "gruneisen_parameter": 2.24, "slope_cm-1_per_GPa": 3.4, "kinetic_energy_and_motion": "Co 100%"}, {"frequency_cm-1": 239, "symmetry": "T2g", "allowed_in": "Raman", "gruneisen_parameter": 1.69, "slope_cm-1_per_GPa": 2.9, "kinetic_energy_and_motion": "Sc 100%"}, {"frequency_cm-1": 245, "symmetry": "T1u", "allowed_in": "infrared", "gruneisen_parameter": 2.08, "slope_cm-1_per_GPa": 3.7, "kinetic_energy_and_motion": "Co 74%, Sc 26%"}, {"frequency_cm-1": 320, "symmetry": "A2u", "allowed_in": "neither Raman nor infrared", "gruneisen_parameter": 2.2, "slope_cm-1_per_GPa": 5.0, "kinetic_energy_and_motion": "Co 100%"}], "bulk_modulus_GPa": 140}, "ground_state": {"method": "r²SCAN", "program": "dft", "energy_above_hull_meV_per_atom": 0, "magnetic_order": "ferromagnetic"}, "notes_on_the_results": {"notes": ["If it's really a metal, free electrons largely hide the infrared lines.", "A separate calculation of its harmonic spectrum, by frozen waves, found no imaginary mode at its own wavevectors."]}, "run_times": {"this_property": ["r²SCAN relaxation in a fixed cell, 3 runs (6 atoms, 10×10×10 k-mesh, spin-polarised, 1 step): 6 to 7 s each on 16 vCPUs (AMD EPYC), summing to 19 s.", "r²SCAN finite-difference Γ-point phonons with their ground state, 3 runs (6 atoms, 10×10×10 k-mesh, spin-polarised): 76 to 86 s each on 16 vCPUs (AMD EPYC), summing to 4.0 min.", "Together these used 70 vCPU-minutes."]}}